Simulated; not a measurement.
{"formula": "Ba2CuO3", "space_group": "Immm", "property": "vacancy", "of": {"defect": "O vacancy", "site": ["O", "2d", 0.5, 0, 0.5], "charge": 0}, "method": {"name": "r²SCAN supercell, relaxed in a fixed cell", "program": "dft", "known_error": "In 25 pure metals the vacancy's energy was 0.3 eV from the measured one on average and up to 1.1 eV off, and O's in twelve oxides 0.8 eV and up to 1.9; no alloy or metallic compound was checked, and of magnetic compounds only two oxides, whose O vacancies were 0.3 and 0.9 eV too high."}, "notes": ["It is in an antiferromagnetic supercell of 72 atoms that repeats every 11.2 Å.", "In the compound the chemical potential of O is at most its element's, and wherever it is lower, the vacancy costs less by as much.", "Only the neutral defect was calculated, though in a crystal with a gap a charged one may cost less.", "An element's sites are numbered in the order in which the structure lists them.", "The remaining notes are on the crystal's structure and ground state.", "r²SCAN can choose the wrong magnetic order, or give one to a crystal that really has none."], "caution": "The crystal's structure or ground state is in some doubt; see the notes after the results.", "values": {"formation_energy_with_its_atom_put_in_its_element_eV": 2.25, "the_same_with_no_atom_moved_eV": 2.81, "element_as": "O₂ molecules", "change_of_net_moment_muB": 0.0}, "structure": {"cell": {"a": 3.802, "b": 4.105, "c": 13.091}, "sites": [["Ba", "4i", 0, 0, 0.3544], ["Cu", "2a", 0, 0, 0], ["O", "2d", 0.5, 0, 0.5], ["O", "4i", 0, 0, 0.1469]], "relaxed_in": "r²SCAN", "starting_structure": "a calculated one from the Materials Project"}, "ground_state": {"method": "r²SCAN", "program": "dft", "energy_above_hull_meV_per_atom": 0, "magnetic_order": "antiferromagnetic"}, "notes_on_the_results": {"notes": ["Of the sites that DFT relaxed, the cheapest is O1.", "Relaxing moves the nearest atoms: 2 Cu by 0.04 Å inwards on average.", "The crystal's gap in r²SCAN is 0.94 eV, and the vacancy leaves no level deep in it, and no free electrons or holes. Its filled levels lie up to about 0.2 eV above the valence band, so any electrons that it frees lie there or lower.", "A learned potential (PET-OMat) gave DFT its first guess, and found no other low minimum by pushing the atoms around this vacancy. A further site was relaxed only with that potential, which puts O2 higher, though it can misrank them.", "The remaining notes are on the crystal's structure and ground state.", "Without a U, the gap in r²SCAN of a compound with moments on an open d shell can be several times too narrow."]}, "run_times": {"this_property": ["The learned potential PET-OMat, relaxations of a supercell with a vacancy (71 atoms, 2 defect positions): 21 s on 16 vCPUs (AMD EPYC).", "r²SCAN relaxation in a fixed cell, 2 runs (6 k-points, spin-polarised, 5 steps): 60 s (71 atoms) and 65 s (72 atoms) on 16 vCPUs (AMD EPYC).", "r²SCAN single point, 2 runs (12 atoms, spin-polarised): 10 s (36 k-points) and 17 s (96 k-points) on 4 vCPUs (AMD EPYC).", "r²SCAN single point, 2 runs (71 atoms, spin-polarised): 39 s (6 k-points) and 58 s (16 k-points) on 16 vCPUs.", "Together these used 67 vCPU-minutes.", "Its runs, timed or not, include those on the perfect crystal, but not any shared ones behind its element's energy."]}}